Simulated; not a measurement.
{"formula": "HfCo2Ni", "space_group": "P4/mmm", "property": "optical response and colour of a metal", "method": {"name": "r²SCAN", "program": "dft", "known_error": "In our tests on 21 metals, its reflectance near 633 nm missed the measured one by 4 percentage points in the median, but by 19 to 28 in copper, TiN and AuAl₂, and in an earlier test by 38 in VN."}, "notes": ["The spectrum is that of independent particles, without local fields or spin–orbit coupling. The free electrons' damping isn't calculated, but taken as 0.1 eV. The transitions between bands are smeared by 0.1 eV, and their lifetimes, which would smooth peaks and dips, are left out.", "A reflectance is a flat surface's at normal incidence, and the colour is that of its mirror reflection in daylight. They and ε are means over polarisations. The film is free-standing and has that mean ε, and the sunlight is AM1.5G. The sphere is far smaller than the wavelength, and a value for a range is a mean over photon energy.", "These are the figures of the magnetic order that is given, and can change much with that order. The plasma energy and colour can be far off if the moments are false.", "The lowest plasmon is taken as the first energy at which ε₁ rises through zero with an ε₂ under 2, or under 5 if that zero is sharp. The strongest peak of energy loss can lie far higher. Over 8 eV ε₁ often grazes zero, so the plasmon can be many eV wide, and another zero could have counted. Its energy hasn't been tested against measurement.", "The remaining notes are on the crystal's structure and ground state.", "r²SCAN puts the magnetic metals Cr, Fe and Co too low in energy beside many of their compounds, so one that has been made can seem unstable, most of all where that element is among its competing phases.", "r²SCAN can give a metal moments that are too large, or that the real one lacks, and can choose the wrong order."], "values": {"unscreened_plasma_energy_of_free_electrons_eV": 3.95, "polarisation_of_plasmon_and_onset": "none, as they are those of the mean ε", "lowest_plasmon_eV": 15.81, "interband_onset_eV": null, "reflectance_percent": {"450 nm": 58, "550 nm": 60, "633 nm": 58, "650 nm": 58}, "permittivity_at_633_nm": {"ε1": 16, "ε2": 35}, "interband_ε2": {"0.5 eV": 20, "0.75 eV": 17, "1 eV": 19, "1.25 eV": 21, "1.5 eV": 19, "2 eV": 34, "3 eV": 21, "5 eV": 8.7}, "colour_CIELAB": {"L*": 82, "a*": -2, "b*": 1, "C*": 3}, "sunlight_absorbed_by_an_opaque_piece_percent": 45, "daylight_through_a_10_nm_film_percent": 12, "width_of_hyperbolic_range_eV": 0.0, "absorption_of_a_small_sphere_in_water_um2_per_um3": {"400 to 700 nm": 9.0, "700 to 1350 nm": 3.0}, "mean_interband_ε2_from_800_to_2500_nm": 19}, "structure": {"cell": {"a": 3.649, "c": 3.84}, "sites": [["Hf", "1a", 0, 0, 0], ["Co", "2e", 0, 0.5, 0.5], ["Ni", "1c", 0.5, 0.5, 0]], "relaxed_in": "r²SCAN", "starting_structure": "a calculated one from the Alexandria database"}, "ground_state": {"method": "r²SCAN", "program": "dft", "energy_above_hull_meV_per_atom": 95, "magnetic_order": "ferromagnetic"}, "notes_on_the_results": {"notes": ["The free electrons' plasma energy is 3.95 eV (3.9 across c and 4.0 along c). The mean ε₁ first rises through zero at 0.72 eV, but with an ε₂ of 22 that is too damped to count as a plasmon. The lowest zero that is sharp, or has little loss, is the plasmon at 15.81 eV.", "Up to 8 eV, the mean ε₂ of the transitions between bands has a local peak of 36 at 2.2 eV. It is already over 1 at 0.3 eV, the lowest energy that is looked at, so no onset is given. A clear window, in which it stays under 1 just above the plasmon, is looked for only where the plasmon lies under 5 eV.", "The absorption of a small sphere of it in water has no strong, clear peak between 0.5 and 5 eV, but rises to 60 μm² per μm³ by 5 eV. The sphere's plasmon needs ε₁ near −3.5 and a small ε₂.", "From 2.34 eV to 3.06 eV, ε₁ is negative for one polarisation and positive for another, and that is the widest of several such stretches. But to count as hyperbolic it has to be larger in size than ε₂ in both, and no such range is 0.05 eV wide. Within that stretch it comes nearest at 2.39 eV, where ε is 3.1 + 30i across c and −3.7 + 37i along c."]}, "run_times": {"this_property": ["r²SCAN single point with independent-particle optics (4 atoms, 3,888 k-points, 972-point k-mesh for the optics, 77 bands, k·p interpolation between the k-points, spin-polarised): 1.9 min on 4 vCPUs (AMD EPYC)."]}}